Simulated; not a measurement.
{"formula": "MnNi3", "space_group": "Pm-3m", "property": "plasma frequency and Fermi velocity", "method": {"name": "r²SCAN", "program": "The DFT code and BoltzTraP2 26.3.1", "known_error": "In our tests on 28 metals, its plasma frequencies missed the measured ones by 13% in the median and were mostly too high, most of all in the magnets Fe and FeSn, at 1.7 and 2.6 times the measured."}, "notes": ["BoltzTraP2 interpolated the bands from 168 irreducible k-points. The sums over the Fermi surface are at 300 K, without spin–orbit coupling. The plasma frequency is Drude's, unscreened. All electrons are taken to have one mean free path λ, which isn't calculated. Correlations that make electrons heavier are left out.", "These are the figures of the magnetic order that is given, and can change much with that order.", "The remaining notes are on the crystal's structure and ground state.", "r²SCAN can give a metal moments that are too large, or that the real one lacks, and can choose the wrong order."], "values": {"plasma_frequency_eV": 5.9, "rms_fermi_velocity_1e5_m_per_s": 5.79, "resistivity_times_mean_free_path_1e-16_ohm_m2": 9.53, "spin_polarisation_of_current_percent": 56}, "structure": {"cell": {"a": 3.549}, "sites": [["Mn", "1a", 0, 0, 0], ["Ni", "3c", 0, 0.5, 0.5]], "relaxed_in": "r²SCAN", "starting_structure": "a measured one from the Crystallography Open Database"}, "ground_state": {"method": "r²SCAN", "program": "dft", "energy_above_hull_meV_per_atom": 0, "magnetic_order": "ferromagnetic"}, "notes_on_the_results": {"notes": ["The mean plasma frequency is 5.20 eV for the majority spin and 2.78 eV for the minority spin, which add in squares. In these sums the two spins have 0.16 and 0.28 states per eV and atom, with root-mean-square velocities of 8.53 and 3.40 × 10⁵ m/s. With one relaxation time, the current's spin polarisation is 56%, in favour of the majority spin."]}, "run_times": {"this_property": ["r²SCAN single point with band energies, 3 runs (4 atoms, 4,394 k-points, spin-polarised): from 47 s (bands at 168 k-points) to 74 s (bands at 70 k-points) on 4 vCPUs, summing to 2.8 min.", "BoltzTraP2, band interpolation and Boltzmann transport, 2 runs (4 atoms, 11 bands): 30 s (70 irreducible k-points) and 33 s (168 irreducible k-points) on 4 vCPUs (AMD EPYC).", "Together these used 15 vCPU-minutes."]}}